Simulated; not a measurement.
{"formula": "Na2YGaCl6", "space_group": "R3", "property": "electric field gradients and quadrupole couplings", "method": {"name": "r²SCAN+rVV10", "program": "dft", "known_error": "In our tests on 74 crystals, 83 quadrupole couplings of various elements lay typically 10% from the measured ones, and within 25% four times in five, though small ones can be far off."}, "notes": ["The gradients are for atoms at rest. Vzz is the tensor's principal value of largest size. A coupling is the size of eQVzz/h, for the isotope's tabulated quadrupole moment Q (Stone, IAEA, INDC(NDS)-0833, 2021). A site's number counts its element's sites in the structure's order.", "The remaining notes are on the crystal's structure and ground state.", "The gap of a halide in r²SCAN+rVV10 is typically 25 to 35% too narrow, by our tests."], "values": {"sites": {"Na1": {"Vzz_1e21_V_per_m2": 0.14, "asymmetry": 0.0, "isotope": "23Na", "quadrupole_coupling_size_MHz": 0.352, "highest_NQR_line_MHz": 0.176}, "Na2": {"Vzz_1e21_V_per_m2": 0.08, "asymmetry": 0.0, "isotope": "23Na", "quadrupole_coupling_size_MHz": 0.202, "highest_NQR_line_MHz": 0.101}, "Y": {"Vzz_1e21_V_per_m2": 0.31, "asymmetry": 0.0}, "Ga": {"Vzz_1e21_V_per_m2": 0.97, "asymmetry": 0.0, "isotope": "69Ga", "quadrupole_coupling_size_MHz": 4.01, "highest_NQR_line_MHz": 2.01}, "Cl1": {"Vzz_1e21_V_per_m2": 3.72, "asymmetry": 0.66, "Vzz_axis": "towards a neighbouring Y", "isotope": "35Cl", "quadrupole_coupling_size_MHz": 7.35, "highest_NQR_line_MHz": 3.94}, "Cl2": {"Vzz_1e21_V_per_m2": 3.62, "asymmetry": 0.43, "Vzz_axis": "at 21° to its shortest bond (to Y)", "isotope": "35Cl", "quadrupole_coupling_size_MHz": 7.16, "highest_NQR_line_MHz": 3.69}}}, "structure": {"cell": {"a": 6.984, "c": 18.96}, "sites": [["Na", "3a", 0, 0, 0], ["Na", "3a", 0, 0, 0.4865], ["Y", "3a", 0, 0, 0.6825], ["Ga", "3a", 0, 0, 0.1988], ["Cl", "9b", 0.0026, 0.3503, 0.4198], ["Cl", "9b", 0.0299, 0.7231, 0.5926]], "relaxed_in": "r²SCAN+rVV10", "starting_structure": "a calculated one from the Alexandria database"}, "ground_state": {"method": "r²SCAN+rVV10", "program": "dft", "energy_above_hull_meV_per_atom": 65, "magnetic_order": "none"}, "notes_on_the_results": {"notes": ["By Löwdin's projections, Cl1's p orbital along the axis of Vzz holds 1.80 electrons, and the two across it 1.89 each on average; Cl2's p orbital along the axis of Vzz holds 1.78 electrons, and the two across it 1.88 each on average. These counts move charge from anions to cations, so they compare only between sites with like neighbours, and to about 0.03 electron. In our tests an imbalance of under 0.2 electron followed the gradient poorly."]}, "run_times": {"this_property": ["r²SCAN+rVV10 single point with electric field gradients (10 atoms, 162 k-points): 49 s on 4 vCPUs (Intel Xeon).", "r²SCAN+rVV10 single point (10 atoms, 162 k-points): 36 s on 4 vCPUs (Intel Xeon).", "Together these used 5.7 vCPU-minutes."]}}